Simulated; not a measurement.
{"step": "CH3CH2I* → C2H5* + I*", "covered_by": "I*, 5 in the cell, or 4.9 a nm²", "face": "Ru(0001)", "about": "Part of a network of reactions for the thermal atomic layer deposition of Ru on itself. The slab was cut from the crystal at rev-vdW-DF2's lattice (a = 2.711, c = 4.276 Å), and is 6.4 Å thick, with its lowest 50% of atoms held. In rev-vdW-DF2's tests of this slab with Cl, CO and an adatom, a finer k-mesh than the energies' moved an energy of adsorption by up to 0.01 eV (0.5%), a wider cell (where the site was the same) by 0.01 eV (0.6%), and more held layers by 0.07 eV (3.3%), where the percentages are of those energies' mean size.", "method": "Plane-wave PAW DFT in our DFT code. rev-vdW-DF2 made the structures and vibrations, from starts that learned potentials proposed, and r²SCAN+rVV10, optB88-vdW and RPBE are single points on those structures. optB88-vdW is close kin to rev-vdW-DF2, so their agreement shows little. RPBE has no dispersion, so it binds large fragments too weakly, to the slab and to each other. A star marks what is adsorbed. Energies are electronic, with no zero-point energy unless they say so. PET-MAD ran with D3 dispersion. The slab is Ru64, with its lowest 32 atoms held, in a cell of 1.02 nm² by 25 Å, with a dipole correction. Its k-mesh is 2×2 shifted for structures and 3×3 shifted for energies, which are extrapolated from a Gaussian smearing of 0.2 eV. Each energy had a search for lower electronic states. rev-vdW-DF2's also tested for a magnet, and the other methods have spin only where it found one. In a bond or a structure the slab's atoms are marked (s) and the layer's (l), and z is from the slab's highest atom under the layer alone. Atoms count as bonded within 1.22 times the sum of their covalent radii plus 0.1 Å, and hollows of different stacking aren't told apart. Wavenumbers are with the slab held still, so by the reduced mass the stretch of a bond to one of its atoms is too low, by up to about half where that atom is much the lighter. The layer is held still too, so the stretch of a heavy atom's bond to one of its light atoms can be several times too low. The layer's copies are spectators, and whatever the equation names is added to them. Every structure has that same count, which stay whole on the slab but are arranged anew, and its energy is taken against the layer alone, as its own search arranged it, which needn't be the lowest way. What is added can squeeze the spectators into the rest of a small cell, which can cost more than on a wide face at this coverage. Only a metal atom that is added, bare or in a complex, may bond to spectators, and not if one of its ligands is their like. Any other bond to one counts as another species, and so as another step. Whether such a layer would form, or last at a process's temperature, isn't tested here. Each reactant and product is at its lowest found, in a cell of its own with the whole layer.", "the_layer_alone_in_rev-vdW-DF2": {"copies_by_their_bonds": {"I to 3 Ru": 4, "I to 2 Ru": 1}}, "search": "The learned potential PET-MAD began 18 scans and 40 guesses with the bonds half made, tried tops in 64 further arrangements of the spectators, and refined the lowest. DFT tried 3 of its lowest paths, and a lower one may exist. Moves between sites, of the spectators too, are taken to be faster than the step.", "known_errors": ["Against 15 barriers of small molecules on Ru, Rh, Ir and NiAl, derived from measurements (three are those of functionals that match molecular beams, one of them RPBE), the mean absolute error was 0.41 eV (46% of the mean size) in rev-vdW-DF2, 0.50 (55%) in r²SCAN+rVV10, 0.35 (39%) in optB88-vdW and 0.16 (18%) in RPBE. On average rev-vdW-DF2 put the 7 from the gas 0.56 eV (77%) too low, the 5 splittings on the surface 0.29 eV (31%) too low and the 3 recombinations 0.28 eV (22%) too high. In rev-vdW-DF2, 29 differences between them of over 0.2 eV (0.87 on average) were 58% off, and 86% had the right sign. So rev-vdW-DF2 missed our pass mark (0.2 eV and 25%, with differences under 50% off and 85% right in sign). RPBE met it. Trends between faces are barely tested. No measured case had a halogen, a precursor or a large ligand, or was on Mo or a silicide.", "That check is of clean faces. Among spectators only two values were checked, water's binding among O on Ru and CO's barrier to burning among O on Rh (with 0.44 of a layer, against the measured 0.5), and the mean absolute error was 0.18 eV (20% of the mean size) in rev-vdW-DF2, 0.33 (37%) in r²SCAN+rVV10, 0.18 (21%) in optB88-vdW and 0.27 (30%) in RPBE. These are too few for a pass.", "A lower arrangement may exist. A fragment that is no step's reactant has seldom had such a start.", "Of 161 random states and tops on covered faces, a search twice as long from another seed found one lower by over 0.1 eV for 29 (18%), by 1.12 eV at most, and only a higher one for 25. It found one for 1 of the 2 that had none.", "In 14 random cases with no spin in the narrower cells, VASP's r²SCAN+rVV10 gave the saddles' heights over their two ends within 0.008 eV of this program's on average (1.0% of their mean size), and 0.04 eV at worst."], "outcome": "The top is a saddle that was converged on DFT's forces, with a negative curvature along its mode. DFT relaxations from its two sides gave the structures before and after it. Those could stop at 0.05 eV/Å, so either may be a shelf and no true minimum.", "top_above_the_reactants_eV": {"covered": {"rev-vdW-DF2": 0.25, "r²SCAN+rVV10": 0.33, "optB88-vdW": 0.25, "RPBE": 0.61, "range": "0.36 eV, 100% of their mean size (0.08 eV without RPBE)"}, "clean": {"rev-vdW-DF2": 0.1, "r²SCAN+rVV10": 0.13, "optB88-vdW": 0.11, "RPBE": 0.16}}, "top_above_the_free_molecule_eV": {"covered": {"rev-vdW-DF2": -0.46, "r²SCAN+rVV10": -0.55, "optB88-vdW": -0.51, "RPBE": 1.02, "range": "1.57 eV, 247% of their mean size (0.09 eV without RPBE)", "signs": "differ, but only by RPBE's"}, "clean": {"rev-vdW-DF2": -1.33, "r²SCAN+rVV10": -1.51, "optB88-vdW": -1.28, "RPBE": -0.28}}, "top_above_the_products_eV": {"covered": {"rev-vdW-DF2": 0.87, "r²SCAN+rVV10": 0.98, "optB88-vdW": 0.85, "RPBE": 0.7, "range": "0.28 eV, 33% of their mean size (0.13 eV without RPBE)"}, "clean": {"rev-vdW-DF2": 1.74, "r²SCAN+rVV10": 1.97, "optB88-vdW": 1.63, "RPBE": 1.49}}, "reaction_energy_eV": {"covered": {"rev-vdW-DF2": -0.61, "r²SCAN+rVV10": -0.65, "optB88-vdW": -0.59, "RPBE": -0.09, "range": "0.56 eV, 115% of their mean size (0.06 eV without RPBE)", "signs": "agree"}, "clean": {"rev-vdW-DF2": -1.63, "r²SCAN+rVV10": -1.84, "optB88-vdW": -1.51, "RPBE": -1.32}}, "rise_of_the_top_from_the_clean_face_eV": {"rev-vdW-DF2": 0.86, "r²SCAN+rVV10": 0.96, "optB88-vdW": 0.78, "RPBE": 1.31, "range": "0.53 eV, 54% of their mean size (0.18 eV without RPBE)", "signs": "agree"}, "rates": {"about": "By transition-state theory, at kT/h over the highest in free energy of the top and the two sides, with no tunnelling, diffusion or count of equivalent paths. Where two fragments meet, a constant is per site, and is to be multiplied by both coverages. The adsorbate's atoms vibrate harmonically on a rigid slab, with imaginary modes and those under 50 cm⁻¹ raised to that, which understates the entropy of what is loosely bound. They leave out the layer's own vibrations and the entropy of its arrangements.", "°C": [200, 300, 400], "forward": {"rev-vdW-DF2_zero_point_change_to_the_top_eV": -0.13, "rev-vdW-DF2_prefactor_over_the_top_at_300_°C_per_s": "1.8e+12", "log10_rate_constant_per_s": {"rev-vdW-DF2": [10.9, 11.2, 11.4], "r²SCAN+rVV10": [10.1, 10.5, 10.8], "optB88-vdW": [10.9, 11.2, 11.4], "RPBE": [7.1, 8.0, 8.7], "range": [3.8, 3.2, 2.7], "range_without_RPBE": [0.8, 0.7, 0.6]}}, "backward": {"rev-vdW-DF2_zero_point_change_to_the_top_eV": -0.11, "rev-vdW-DF2_prefactor_over_the_top_at_300_°C_per_s": "8.4e+12", "log10_rate_constant_per_s": {"rev-vdW-DF2": [4.8, 6.3, 7.3], "r²SCAN+rVV10": [3.6, 5.2, 6.4], "optB88-vdW": [5.0, 6.4, 7.4], "RPBE": [6.6, 7.7, 8.5], "range": [3.0, 2.5, 2.1], "range_without_RPBE": [1.4, 1.2, 1.0]}}, "from_the_gas": {"about": "Of an ideal gas that is trapped at every collision, and then either leaves or takes this step, on 15 sites a nm². It assumes a free way to where the path begins, which may be a ready hole in the layer, so the real chance may be orders of magnitude lower.", "collisions_per_site_and_s_at_10_Pa": [6500.0, 5900.0, 5400.0], "log10_chance_per_collision_if_the_way_in_is_free": {"rev-vdW-DF2": [0.0, -0.2, -0.4], "r²SCAN+rVV10": [0.0, 0.0, -0.1], "optB88-vdW": [0.0, -0.1, -0.2], "RPBE": [-14.6, -12.7, -11.4], "range": [14.6, 12.7, 11.3], "range_without_RPBE": [0.0, 0.2, 0.3]}}}, "in_rev-vdW-DF2": {"apart": {"CH3CH2I*": "I to 1 Ru", "C2H5*": "C to 1 Ru", "I*": "I to 3 Ru"}, "along_the_path": {"before": {"eV_against_the_top_on_the_structures_mesh": -0.02, "parting_C5–I8_Å": 2.42, "bonded": "I to 3 Ru"}, "top": {"eV_against_the_top_on_the_structures_mesh": 0.0, "parting_C5–I8_Å": 2.8, "bonded": "I to 3 Ru"}, "after": {"eV_against_the_top_on_the_structures_mesh": -0.46, "parting_C5–I8_Å": 3.86, "bonded": "H to 1 Ru; I to 3 Ru"}}, "at_the_top": {"bonds_to_the_slab_Å": {"I8–Ru(s)": [2.71, 2.72, 3.11]}, "own_bonds_Å": {"C1–H2": 1.1, "C1–H3": 1.1, "C1–H4": 1.2, "C1–C5": 1.44, "C5–H6": 1.09, "C5–H7": 1.09}, "bader_charge_e": -0.08, "bader_charges_e": {"C1": -0.02, "H2": 0.03, "H3": 0.03, "H4": 0.0, "C5": -0.09, "H6": 0.03, "H7": 0.03, "I8": -0.1}, "work_function_eV": {"the_layer_alone": 4.36, "with_it": 4.21}, "wavenumbers_cm-1": "57i 60 79 109 123 150 152 278 291 573 738 829 940 1058 1134 1173 1301 1395 1437 1870 2966 3036 3051 3146", "to_the_nearest_spectators_Å": ["H2–I(l) 3.11", "H3–I(l) 3.18", "I8–I(l) 3.86"], "structure_Å": "C1 0.00 0.00 3.18; H2 0.86 -0.68 3.25; H3 0.30 1.05 3.33; H4 -0.23 -0.01 2.01; C5 -1.14 -0.40 3.96; H6 -1.21 -1.42 4.36; H7 -1.78 0.35 4.43; I8 -3.36 -0.91 2.32; Ru(s) -3.79 -2.24 -0.01; Ru(s) -5.18 0.11 0.02; Ru(s) -2.44 0.08 -0.03; I(l) 3.07 -2.64 2.30; I(l) 1.25 3.90 2.30; I(l) -2.57 2.86 2.31"}}, "notes": ["Past the top further bonds part, to give C2H4* + H* + I*, so the path doesn't end at the equation's products.", "In RPBE the reactant lies above the free molecule at this structure, so barriers and rates from that state mean little there."], "doubts": ["The barrier to getting through the layer from the gas has no estimate here, and may be what limits this step."], "run_times": ["a search for a fragment's layers with the learned potential PET-MAD (74 atoms): 681 s on 16 vCPUs (AMD EPYC).", "anneals by molecular dynamics, and relaxations with a learned potential, and not DFT (69 atoms): 105 s on one shared H100.", "relaxations with a learned potential, and not DFT (69 atoms): 1 s on one shared H100.", "rev-vdW-DF2 relaxation of a slab in our DFT code, 4 runs (69 atoms): 34 to 53 s each on 16 vCPUs (AMD EPYC).", "rev-vdW-DF2 single point on a slab in our DFT code, with a search for lower electronic states, 4 runs (69 to 77 atoms): 26 to 603 s each on 16 vCPUs (AMD EPYC, Intel Xeon).", "a search for a fragment's poses with the learned potential PET-MAD (72 atoms): 176 s on 16 vCPUs (AMD EPYC).", "a search for a step's saddles with the learned potential PET-MAD, 2 runs (72 to 77 atoms): 1,102 to 1,967 s each on 16 vCPUs (AMD EPYC, Intel Xeon).", "a search for a fragment's poses among spectators with the learned potential PET-MAD (77 atoms): 353 s on 16 vCPUs (Intel Xeon).", "rev-vdW-DF2 search for a saddle and its ends in our DFT code, with the learned potential PET-MAD choosing the steps (77 atoms): 2,484 s on 16 vCPUs (Intel Xeon).", "r²SCAN+rVV10 single point on a slab in our DFT code, with a search for lower electronic states, 2 runs (69 to 77 atoms): 163 to 328 s each on 16 vCPUs (AMD EPYC, Intel Xeon).", "optB88-vdW single point on a slab in our DFT code, with a search for lower electronic states, 2 runs (69 to 77 atoms): 63 s each on 16 vCPUs (AMD EPYC, Intel Xeon).", "RPBE single point on a slab in our DFT code, with a search for lower electronic states, 2 runs (69 to 77 atoms): 40 to 62 s each on 16 vCPUs (AMD EPYC).", "rev-vdW-DF2 force constants of an adsorbate by finite differences in our DFT code, 2 runs (77 atoms): 539 to 712 s each on 16 vCPUs (Intel Xeon)."]}